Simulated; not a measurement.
{"formula": "YAg3Pd4O12", "space_group": "Im-3", "property": "plasma frequency and Fermi velocity", "method": {"name": "r²SCAN", "program": "The DFT code and BoltzTraP2 26.3.1", "known_error": "In our tests on 28 metals, its plasma frequencies missed the measured ones by 13% in the median and were mostly too high, most of all in the magnets Fe and FeSn, at 1.7 and 2.6 times the measured."}, "notes": ["BoltzTraP2 interpolated the bands from 148 irreducible k-points. The sums over the Fermi surface are at 300 K, without spin–orbit coupling. The plasma frequency is Drude's, unscreened. All electrons are taken to have one mean free path λ, which isn't calculated. Correlations that make electrons heavier are left out."], "caution": "The crystal's structure or ground state is in some doubt; see the notes after the results.", "values": {"plasma_frequency_eV": 3.1, "rms_fermi_velocity_1e5_m_per_s": 3.01, "resistivity_times_mean_free_path_1e-16_ohm_m2": 15.9}, "structure": {"cell": {"a": 7.678}, "sites": [["Ag", "6b", 0, 0.5, 0.5], ["Y", "2a", 0, 0, 0], ["Pd", "8c", 0.25, 0.25, 0.25], ["O", "24g", 0, 0.1703, 0.2897]], "relaxed_in": "r²SCAN", "starting_structure": "a calculated one from the Open Quantum Materials Database"}, "ground_state": {"method": "r²SCAN", "program": "dft", "energy_above_hull_meV_per_atom": 72, "magnetic_order": "none"}, "notes_on_the_results": {"notes": ["On their own k-mesh, these sums have 0.46 states per eV and atom at the Fermi level.", "The remaining notes are on the crystal's structure and ground state.", "By the formula's charges, there are holes on its Ag or its anions, which r²SCAN may spread too far. So the real crystal may have moments or a gap, as most other salts with such holes do in our calculations."]}, "run_times": {"this_property": ["r²SCAN single point with band energies (20 atoms, 6×6×6 k-mesh, bands at 24 k-points): 21 s on 4 vCPUs (Intel Xeon).", "r²SCAN single point with band energies, 4 runs (20 atoms, 6×6×6 k-mesh): from 12 s (bands at 148 k-points) to 41 s (bands at 320 k-points) on 16 vCPUs (Intel Xeon), summing to 1.8 min.", "BoltzTraP2, band interpolation and Boltzmann transport, 3 runs (20 atoms, 6 bands): from 4 s (24 irreducible k-points) to 5 s (148 irreducible k-points) on 4 vCPUs (AMD EPYC), summing to 13 s.", "Together these used 31 vCPU-minutes."]}}